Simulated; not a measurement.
{"formula": "Rb2K3InBr6", "space_group": "C2/m", "property": "effective masses", "method": {"name": "r²SCAN+rVV10 without spin–orbit coupling or phonons, as the bare bands' conductivity masses, averaged over each edge's carriers at 300 K", "program": "The DFT code and BoltzTraP2 26.3.1", "known_error": "We have no test on bands as narrow as its holes', whose masses depend strongly on the functional, and whose real carriers often hop as small polarons, while in our tests the electrons' masses of 12 semiconductors were 8% off HSE06's."}, "notes": ["A carrier's mass is the harmonic mean over directions.", "The distance to the next band is the least at one k-point, among the states within 0.1 eV of the edge.", "Spin–orbit coupling on its heavy atoms can change the masses markedly.", "Coordinates of k are in the reciprocal axes of the conventional cell.", "The remaining notes are on the crystal's structure and ground state.", "The gap of a halide in r²SCAN+rVV10 is typically 25 to 35% too narrow, by our tests."], "structure": {"cell": {"a": 20.531, "b": 4.69, "c": 9.425, "beta": 103.85}, "sites": [["Rb", "4i", 0.3347, 0, 0.1701], ["K", "2a", 0, 0, 0], ["K", "4i", 0.3333, 0, 0.6667], ["In", "2c", 0, 0, 0.5], ["Br", "4i", 0.164, 0, 0.0897], ["Br", "4i", 0.1671, 0, 0.5729], ["Br", "4i", 0.4964, 0, 0.7506]], "relaxed_in": "r²SCAN+rVV10", "starting_structure": "a calculated one from the Alexandria database"}, "values": {"electron_mass_mₑ": 0.8, "electron_masses_by_direction_mₑ": {"along b": 0.41, "along c": 0.84, "normal to the bc plane": 12}, "electron_density_of_states_mass_mₑ": 1.2, "effective_density_of_conduction_states_at_300_K_per_cm3": 3.3e+19, "conduction_bottom_at": "zone-boundary point k = (0, 0, 0.5)", "distance_to_the_next_conduction_band_eV": 0.35, "hole_mass_mₑ": 4.8, "hole_masses_by_direction_mₑ": {"at 22° from [10−1]": 3.2, "at 20° from [101]": 5.6, "along b": 7.2}, "hole_density_of_states_mass_mₑ": 6.9, "effective_density_of_valence_states_at_300_K_per_cm3": 4.5e+20, "valence_top_at": "zone-boundary point k = (1, 0, −0.5)", "distance_to_the_next_valence_band_eV": 1.26}, "ground_state": {"method": "r²SCAN+rVV10", "program": "dft", "energy_above_hull_meV_per_atom": 21, "magnetic_order": "none"}, "run_times": {"this_property": ["r²SCAN+rVV10 single point with band energies, 5 runs (12 atoms, 24 k-points): from 4 s (bands at 40 k-points) to 24 s (bands at 320 k-points) on 16 vCPUs, summing to 90 s.", "r²SCAN+rVV10 single point with band energies (12 atoms, 24 k-points, bands at 1 k-point): 10 s on 4 vCPUs (Intel Xeon).", "BoltzTraP2, band interpolation and Boltzmann transport (12 atoms, 3 bands, 520 irreducible k-points): 4 s on 4 vCPUs (AMD EPYC).", "Together these used 25 vCPU-minutes."]}}